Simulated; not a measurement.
{"formula": "Sc6Mg2CO", "space_group": "Fm-3m", "property": "electric field gradients and quadrupole couplings", "method": {"name": "r²SCAN", "program": "dft", "known_error": "In our tests on 74 crystals, 83 quadrupole couplings of various elements lay typically 10% from the measured ones, and within 25% four times in five, though small ones can be far off."}, "notes": ["The gradients are for atoms at rest. Vzz is the tensor's principal value of largest size. A coupling is the size of eQVzz/h, for the isotope's tabulated quadrupole moment Q (Stone, IAEA, INDC(NDS)-0833, 2021)."], "values": {"sites": {"Sc": {"Vzz_1e21_V_per_m2": -4.58, "asymmetry": 0.0, "Vzz_axis": "along ⟨100⟩ (along its bonds to C and O)", "isotope": "45Sc", "quadrupole_coupling_size_MHz": 24.4, "highest_NQR_line_MHz": 5.22}, "Mg": {"Vzz_1e21_V_per_m2": 0.0}, "C": {"Vzz_1e21_V_per_m2": 0.0}, "O": {"Vzz_1e21_V_per_m2": 0.0}}}, "structure": {"cell": {"a": 9.099}, "sites": [["Sc", "24e", 0.2487, 0, 0], ["Mg", "8c", 0.25, 0.25, 0.25], ["C", "4a", 0, 0, 0], ["O", "4b", 0.5, 0.5, 0.5]], "relaxed_in": "r²SCAN", "starting_structure": "a calculated one from the Alexandria database"}, "ground_state": {"method": "r²SCAN", "program": "dft", "energy_above_hull_meV_per_atom": 0, "magnetic_order": "none"}, "notes_on_the_results": {"notes": ["Among the atoms of Sc, Vzz lies along 3 different directions."]}, "run_times": {"this_property": ["r²SCAN single point with electric field gradients (10 atoms, 13×13×13 k-mesh): 6 s on 16 vCPUs (AMD EPYC).", "r²SCAN single point with electric field gradients (10 atoms, 1,024 k-points): 13 s on 4 vCPUs (AMD EPYC).", "Together these used 2.5 vCPU-minutes."]}}